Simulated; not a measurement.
{"formula": "MnSn2NbO8", "space_group": "Cmmm", "property": "surface energy and band edges", "of": {"face": "(1 1 1)", "terminations": ["O, with Mn at 0.26 Å beneath it as cut", "O, with Sn at 0.21 Å beneath it as cut"]}, "method": {"name": "r²SCAN+U (U = 1.7 eV on Mn) on a slab", "program": "dft"}, "notes": ["The cut breaks 8.1 Sn–O (2.05 to 2.06 Å), 5.4 Mn–O (1.93 to 2.11 Å) and 2.7 Nb–O (1.98 Å) bonds per nm², for the two new faces together.", "The slab's two sides differ, so its energy and stress are their means, and any pair of numbers is in the order of the terminations.", "With a U, the d or f electrons at a face may have several states, and no other was sought.", "The slab is bare and stoichiometric. A learned potential (PET-OMat) chose its cut.", "The values leave out spin–orbit coupling.", "The remaining notes are on the crystal's structure and ground state.", "In our tests on oxides, the gap in r²SCAN with a U missed measured ones by 0.5 eV on average, and was about as often too wide as too narrow.", "r²SCAN+U can choose the wrong magnetic order, or give one to a crystal that really has none."], "caution": "Some of these results are doubtful; see the notes after them.", "values": {"mean_surface_energy_J_per_m2": null, "ionisation_energy_eV": null, "electron_affinity_eV": null}, "structure": {"cell": {"a": 6.693, "b": 6.574, "c": 6.323}, "sites": [["Mn", "2a", 0, 0, 0], ["Sn", "4l", 0, 0.5, 0.2469], ["Nb", "2d", 0, 0, 0.5], ["O", "4i", 0, 0.2941, 0], ["O", "4j", 0, 0.3023, 0.5], ["O", "8o", 0.1936, 0, 0.2631]], "relaxed_in": "r²SCAN+U (U = 1.7 eV on Mn)", "starting_structure": "a calculated one from the Alexandria database", "slab": {"atoms": 72, "thickness_A": 22.6, "surface_cell": {"a": 4.69, "b": 7.87, "gamma": 90.6}}}, "ground_state": {"method": "r²SCAN+U", "program": "dft", "energy_above_hull_meV_per_atom": 48, "magnetic_order": "antiferromagnetic"}, "notes_on_the_results": {"notes": ["As cut, the slab has an electric field inside, from a polar cut or from charge that passes between its sides, and it wasn't relaxed. Another termination of this face needn't have one. Such a field tilts a slab's levels, and makes its energy depend on its thickness. So its figures are unreliable, and none is given as a value."], "on_the_method": {"known_error": "None applies, since it gives no value."}}, "run_times": {"this_property": ["The learned potential PET-OMat, first guess at the structure, which DFT may not use (24 atoms): 10 s on 4 vCPUs (AMD EPYC).", "The learned potential PET-OMat, screening and relaxations of candidate slabs, 4 runs: from 1.9 min (at most 96 atoms, 1 face) to 6.6 min (at most 96 atoms, 8 faces) on 16 vCPUs (AMD EPYC), summing to 19 min.", "r²SCAN+U relaxation in a fixed cell, 8 runs (spin-polarised): from 3.0 min (48 atoms, 60 k-points, 9 steps) to 19 min (144 atoms, 9 k-points, cell with vacuum, 11 steps) on 16 vCPUs (AMD EPYC), summing to 58 min.", "r²SCAN+U single point, 16 runs (spin-polarised): from 23 s (24 atoms, 176 k-points) to 11 min (144 atoms, 12 k-points, cell with vacuum) on 16 vCPUs (AMD EPYC), summing to 61 min.", "r²SCAN+U single point (144 atoms, 42 k-points, spin-polarised, cell with vacuum): 24 min on 32 vCPUs (AMD EPYC).", "r²SCAN+U single point with band energies, 3 runs (spin-polarised): from 13 s (24 atoms, 90 k-points, bands at 1 k-point) to 15 min (144 atoms, 16 k-points, bands at 14 k-points, cell with vacuum) on 16 vCPUs (AMD EPYC), summing to 29 min.", "r²SCAN+U single point with band energies (24 atoms, 30 k-points, bands at 1 k-point, spin-polarised): 23 s on 4 vCPUs (AMD EPYC).", "HSE06 single point with band energies (24 atoms, 30 k-points, bands at 5 k-points, spin-polarised): 57 s on 16 vCPUs (AMD EPYC).", "HSE06 single point, unfinished, 2 runs (96 atoms, 4 k-points, spin-polarised, cell with vacuum): 7.5 to 15 h each on 32 vCPUs (AMD EPYC).", "Together these used 778 vCPU-hours.", "These runs were for 4 cuts of its faces together."]}}